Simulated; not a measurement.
{"formula": "La8CuSi2", "space_group": "C2/m", "property": "electric field gradients and quadrupole couplings", "method": {"name": "r²SCAN", "program": "dft", "known_error": "In our tests on 74 crystals, 83 quadrupole couplings of various elements lay typically 10% from the measured ones, and within 25% four times in five, though small ones can be far off."}, "notes": ["The gradients are for atoms at rest. Vzz is the tensor's principal value of largest size. A coupling is the size of eQVzz/h, for the isotope's tabulated quadrupole moment Q (Stone, IAEA, INDC(NDS)-0833, 2021). A site's number counts its element's sites in the structure's order."], "caution": "Some of these results are doubtful; see the notes after them.", "structure": {"cell": {"a": 19.741, "b": 4.994, "c": 6.94, "beta": 105.51}, "sites": [["La", "4i", 0.093, 0, 0.4651], ["La", "4i", 0.1599, 0, 0.9867], ["La", "4i", 0.2815, 0, 0.6912], ["La", "4i", 0.4772, 0, 0.1958], ["Cu", "2a", 0, 0, 0], ["Si", "4i", 0.3222, 0, 0.2734]], "relaxed_in": "r²SCAN", "starting_structure": "a calculated one from the Alexandria database"}, "values": {"sites": {"La1": {"Vzz_1e21_V_per_m2": 4.01, "asymmetry": 0.48, "isotope": "139La", "quadrupole_coupling_size_MHz": 20.0, "highest_NQR_line_MHz": 4.17}, "La2": {"Vzz_1e21_V_per_m2": -11.0, "asymmetry": 0.65, "isotope": "139La", "quadrupole_coupling_size_MHz": 54.9, "highest_NQR_line_MHz": 11.2}, "La3": {"Vzz_1e21_V_per_m2": -10.9, "asymmetry": 0.49, "isotope": "139La", "quadrupole_coupling_size_MHz": 54.4, "highest_NQR_line_MHz": 11.4}, "La4": {"Vzz_1e21_V_per_m2": 8.07, "asymmetry": 0.43, "isotope": "139La", "quadrupole_coupling_size_MHz": 40.2, "highest_NQR_line_MHz": 8.45}, "Cu": {"Vzz_1e21_V_per_m2": -2.67, "asymmetry": 0.94, "Vzz_axis": "at 88° to its shortest bond (to La)", "isotope": "63Cu", "quadrupole_coupling_size_MHz": 14.2, "highest_NQR_line_MHz": 8.1}, "Si": {"Vzz_1e21_V_per_m2": 1.43, "asymmetry": 0.43}}}, "ground_state": {"method": "r²SCAN", "program": "dft", "energy_above_hull_meV_per_atom": 45, "magnetic_order": "none"}, "notes_on_the_results": {"notes": ["By Löwdin's projections, Cu's d orbitals hold 9.67 electrons, and dxy + dx²−y² − (dxz + dyz)/2 − dz² is 0.00, with z along the axis of Vzz. These counts move charge from anions to cations, so they compare only between sites with like neighbours, and to about 0.03 electron. A positive imbalance makes Vzz more positive, but uneven p orbitals, which aren't counted, often outweigh it.", "At La1, La2, La3, La4 and Si, a coarser mesh of k-points may change the gradient by up to a quarter, or by 0.04 × 10²¹ V/m² where it is small.", "Where the asymmetry is near 1, Vzz's sign and axis say little."]}, "run_times": {"this_property": ["r²SCAN single point with electric field gradients, 2 runs (11 atoms): 11 s (280 k-points) and 28 s (675 k-points) on 16 vCPUs (AMD EPYC).", "r²SCAN single point (11 atoms, 280 k-points): 21 s on 16 vCPUs (AMD EPYC).", "Together these used 16 vCPU-minutes."]}}